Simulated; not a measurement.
{"formula": "Ag7SbSe6", "space_group": "R3", "property": "Mössbauer parameters", "of": {"nucleus": "121Sb"}, "method": {"name": "r²SCAN", "program": "dft", "known_error": "In our tests its isomer shifts missed 16 measured ones by 0.5 mm/s on average, and its quadrupole couplings missed 83 measured ones of various elements, three of them Sb's, by 10% in the median."}, "notes": ["The parameters are for atoms at rest. Velocities are for the γ ray of 37.13 keV. The coupling is eQVzz, for the ground level's tabulated quadrupole moment Q of −543 mb (Stone, IAEA, INDC(NDS)-0833, 2021).", "The isomer shift is against InSb, from the density at the nucleus by a straight line that is fitted to the measured shifts of 16 sites. In our tests that line put InSb itself at +0.47 mm/s, and not at zero. How well it ranks similar crystals hasn't been tested.", "Spin–orbit coupling is left out, which can move the gradients at and beside Sb. In our tests it moved some heavy elements' by next to nothing, and Bi's in Bi₂Se₃ by over half.", "The remaining notes are on the crystal's structure and ground state.", "r²SCAN puts Cu's and Ag's filled d levels too high, so such a compound's gap is typically 0.6 to 1.1 eV too narrow, and can close."], "values": {"sites": {"Sb": {"isomer_shift_mm_per_s": -1.85, "quadrupole_coupling_mm_per_s": 0.39, "Vzz_1e21_V_per_m2": -0.9, "asymmetry": 0, "Vzz_axis": "along c"}}}, "structure": {"cell": {"a": 7.367, "c": 20.168}, "sites": [["Ag", "3a", 0, 0, 0], ["Ag", "9b", 0.0027, 0.2387, 0.8851], ["Ag", "9b", 0.1019, 0.6718, 0.1258], ["Sb", "3a", 0, 0, 0.6697], ["Se", "9b", 0.0016, 0.6047, 0.9267], ["Se", "9b", 0.0636, 0.3306, 0.7478]], "relaxed_in": "r²SCAN", "starting_structure": "a calculated one from the Alexandria database"}, "ground_state": {"method": "r²SCAN", "program": "dft", "energy_above_hull_meV_per_atom": 57, "magnetic_order": "none"}, "notes_on_the_results": {"notes": ["By Löwdin's projections, Sb's valence shell holds 1.64 s and 2.53 p electrons, of which the p orbital along the axis of Vzz holds 0.85 electrons, and the two across it 0.84 each on average. These counts move charge from anions to cations, so they compare only between sites with like neighbours, and to about 0.03 electron. In our tests an imbalance of under 0.2 electron followed the gradient poorly. In a few test crystals an s electron was worth about −19 mm/s of shift, and a p electron +1."]}, "run_times": {"this_property": ["r²SCAN single point with electric field gradients, 2 runs (14 atoms): 26 s (324 k-points) and 47 s (9×9×9 k-mesh) on 16 vCPUs (AMD EPYC).", "r²SCAN single point (14 atoms, 324 k-points): 37 s on 16 vCPUs (AMD EPYC).", "Together these used 29 vCPU-minutes."]}}